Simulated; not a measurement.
{"formula": "Ba2CuF6", "space_group": "I4/mmm", "property": "magnetic ordering temperature, exchange couplings and magnons", "method": {"name": "r²SCAN fit to collinear orders' energies, with a classical Monte Carlo", "program": "The DFT code and UppASD 6.0.2", "known_error": "Our tests had too few crystals with such spins to give its error."}, "notes": ["The couplings are from the energies of collinear orders, with the relaxed crystal held. 14 runs were made, in cells of up to 36 atoms. The k-meshes have 36 to 80 points.", "The Curie–Weiss temperature is much rougher than an ordering temperature, and can have the wrong sign where couplings compete.", "With the same couplings, quantum spins S would have mean-field and Curie–Weiss temperatures (S + 1)/S times as large as these classical ones.", "The remaining notes are on the crystal's structure and ground state.", "A measured crystal that otherwise matches it is reported with a distortion to a lower symmetry, which the calculated one lacks.", "A real form can lie above another if it is made at high pressure or temperature. DFT can also misrank two forms, as r²SCAN puts rutile above anatase, and hcp Co above bcc.", "r²SCAN can choose the wrong magnetic order, or give one to a crystal that really has none."], "caution": "Some of these results are doubtful; see the notes after them.", "structure": {"cell": {"a": 4.181, "c": 15.354}, "sites": [["Ba", "4e", 0, 0, 0.352], ["Cu", "2a", 0, 0, 0], ["F", "4c", 0, 0.5, 0], ["F", "4d", 0, 0.5, 0.25], ["F", "4e", 0, 0, 0.1206]], "relaxed_in": "r²SCAN", "starting_structure": "a calculated one from the Materials Project"}, "values": {"neel_temperature_K": null}, "ground_state": {"method": "r²SCAN", "program": "dft", "energy_above_hull_meV_per_atom": 12, "magnetic_order": "antiferromagnetic"}, "notes_on_the_results": {"notes": ["This fit gave KCuF₃ five times its measured temperature, so with spins on Cu none of the figures below is given as a value.", "They are fitted to E = −Σ J e·e over pairs of unit vectors, so a positive J favours parallel spins. There are 4 couplings, out to 8.4 Å, which take in those of longer bonds. Of the couplings, 1 is too small to tell from none, and taken as none. The fit misses the energies by 0.14 meV per spin, where those energies span 6.6 meV per spin. So large a misfit could hide weak couplings that matter, so the results are rough. The spins are Cu 1.0 μB, by the orders' net moments.", "The chief couplings in meV, each with the first atom's number of such neighbours and how their spins lie: Cu–Cu −1.22 (4 at 4.18 Å, half opposed), −1.01 (4 at 5.91 Å, opposed), −0.21 (4 at 8.36 Å, parallel).", "All of one atom's couplings add up to: Cu +3.22 meV. In such a sum each counts as positive where it favours this order. In the model, parallel spins lie 6.5 meV per spin above this order, with the structure held.", "This order isn't quite stable in the model, but cooling it in UppASD finds nothing that is lower by a thousandth of its energy.", "In a classical Monte Carlo (UppASD) it orders at 2.7 K, against 12 K in mean field. In two directions or three the order has next to no stiffness against a slow twist, since its couplings are weak there, or cancel. The Monte Carlo's figure then rests on what little holds the order together, and on the shape of the sample that was simulated, so it isn't given as a value. Whether and where the real crystal orders would also depend on quantum fluctuations and on the anisotropy, which is left out. The Curie–Weiss temperature is −38 K.", "Magnons, by UppASD's linear spin-wave theory without anisotropy: their band is 11 meV wide, and long waves travel at 7.1 km/s in the fastest direction. The long waves' speed in the slowest direction couldn't be settled.", "The remaining notes are on the crystal's structure and ground state.", "The crystal lies 12 meV per atom above another structure of this formula, a measured one (COD 7221242) in space group Cmce.", "Without a U, the gap in r²SCAN of a compound with moments on an open d shell can be several times too narrow."]}, "run_times": {"this_property": ["r²SCAN single point, 10 runs (spin-polarised): from 7 s (18 atoms, 80 k-points) to 18 s (36 atoms, 48 k-points) on 16 vCPUs (AMD EPYC), summing to 2.0 min.", "r²SCAN single point, 4 runs (18 atoms, 64 k-points, spin-polarised): 14 to 19 s each on 4 vCPUs (AMD EPYC), summing to 64 s.", "UppASD, classical Heisenberg Monte Carlo temperature scan with the model's ground state and spin waves (2 spins and 12 couplings per cell, supercells of some thousands of spins): 42 s on 16 vCPUs (AMD EPYC).", "Together these used 48 vCPU-minutes."]}}